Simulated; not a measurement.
{"formula": "Ba2Cu4Sb3As", "space_group": "P-4m2", "property": "optical response and colour of a metal", "method": {"name": "r²SCAN", "program": "dft", "known_error": "In our tests on 21 metals, its reflectance near 633 nm missed the measured one by 4 percentage points in the median, but by 19 to 28 in copper, TiN and AuAl₂, and in an earlier test by 38 in VN."}, "notes": ["The spectrum is that of independent particles, without local fields or spin–orbit coupling. The free electrons' damping isn't calculated, but taken as 0.1 eV. The transitions between bands are smeared by 0.1 eV, and their lifetimes, which would smooth peaks and dips, are left out.", "A reflectance is a flat surface's at normal incidence, and the colour is that of its mirror reflection in daylight. They and ε are means over polarisations. The film is free-standing and has that mean ε, and the sunlight is AM1.5G. The sphere is far smaller than the wavelength, and a value for a range is a mean over photon energy. The dip is the lowest clear local minimum from 390 to 750 nm, and its place is only rough.", "r²SCAN puts the filled d bands of Cu too high, so any transitions from them begin too low, in a true metal by some tenths of an eV.", "The lowest plasmon is taken as the first energy at which ε₁ rises through zero with an ε₂ under 2, or under 5 if that zero is sharp. The strongest peak of energy loss can lie far higher. Over 8 eV ε₁ often grazes zero, so the plasmon can be many eV wide, and another zero could have counted. Its energy hasn't been tested against measurement."], "values": {"unscreened_plasma_energy_of_free_electrons_eV": 4.28, "least_unscreened_plasma_energy_over_polarisations_eV": 2.3, "polarisation_of_plasmon_and_onset": "across c", "lowest_plasmon_eV": 12.29, "interband_onset_eV": null, "reflectance_percent": {"450 nm": 46, "550 nm": 35, "633 nm": 30, "650 nm": 30}, "permittivity_at_633_nm": {"ε1": 6.5, "ε2": 5.7}, "dip_in_reflectance": {"wavelength_nm": 640, "reflectance_percent": 30}, "interband_ε2": {"0.5 eV": 50, "0.75 eV": 26, "1 eV": 11, "1.25 eV": 6.5, "1.5 eV": 5.5, "2 eV": 5.8, "3 eV": 15, "5 eV": 7.4}, "colour_CIELAB": {"L*": 66, "a*": -1, "b*": -12, "C*": 12}, "sunlight_absorbed_by_an_opaque_piece_percent": 50, "daylight_through_a_10_nm_film_percent": 41, "width_of_hyperbolic_range_eV": 0.06, "absorption_of_a_small_sphere_in_water_um2_per_um3": {"400 to 700 nm": 13, "700 to 1350 nm": 12}, "mean_interband_ε2_from_800_to_2500_nm": 17}, "structure": {"cell": {"a": 4.644, "c": 10.549}, "sites": [["Ba", "2g", 0, 0.5, 0.2486], ["Cu", "1a", 0, 0, 0], ["Cu", "1b", 0.5, 0.5, 0], ["Cu", "2g", 0, 0.5, 0.6165], ["Sb", "1c", 0.5, 0.5, 0.5], ["Sb", "2g", 0, 0.5, 0.8715], ["As", "1d", 0, 0, 0.5]], "relaxed_in": "r²SCAN", "starting_structure": "a calculated one from the Alexandria database"}, "ground_state": {"method": "r²SCAN", "program": "dft", "energy_above_hull_meV_per_atom": 16, "magnetic_order": "none"}, "notes_on_the_results": {"notes": ["The free electrons' plasma energy is 4.28 eV (5.0 across c and 2.3 along c). The plasmon is given for light polarised across c, where the crystal conducts best. That polarisation's ε₁ first rises through zero at 1.82 eV, but with an ε₂ of 6.1 that is too damped to count as a plasmon. The lowest zero that is sharp, or has little loss, is the plasmon at 12.29 eV. By axis, the lowest plasmons are: none under 8 eV (a zero at 1.82 eV is too damped) across c and 1.22 eV along c.", "Up to 8 eV, the mean ε₂ of the transitions between bands has a local peak of 16 at 2.8 eV. For light polarised across c, the ε₂ of the transitions between bands is already over 1 at 0.3 eV, the lowest energy that is looked at, so no onset is given. A clear window, in which it stays under 1 just above the plasmon, is looked for only where the plasmon lies under 5 eV.", "At 633 nm, depending on the polarisation, it reflects 27% across c and 35% along c, a contrast of 8 points.", "Between 0.5 and 5 eV, a small sphere of it in water absorbs with its most prominent peak at 1.70 eV, where its cross-section for each volume is 19 μm² per μm³ and ε is −2.0 + 6.6i for the polarisation that absorbs most. By 5 eV that cross-section has risen further, to 67. The sphere's plasmon needs ε₁ near −3.5 and a small ε₂.", "From 1.35 eV to 1.41 eV the crystal is hyperbolic: ε₁ is negative for one polarisation and positive for another, and in both larger in size than ε₂. The loss matters least at 1.37 eV, where ε is −9.3 + 8.5i across c and 3.9 + 3.5i along c. Its lower end is set by the positive ε₁, and just beyond it ε is 3.3 + 3.5i along c. Its upper end is set by the negative ε₁, and just beyond it ε is −8.0 + 8.1i across c."]}, "run_times": {"this_property": ["r²SCAN single point with independent-particle optics (10 atoms, 256 k-points, 128-point k-mesh for the optics, 155 bands, k·p interpolation between the k-points): 2.6 min on 4 vCPUs (AMD EPYC)."]}}